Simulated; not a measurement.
{"formula": "SrYAu2Ga4", "space_group": "Amm2", "property": "Mössbauer parameters", "of": {"nucleus": "197Au"}, "method": {"name": "r²SCAN", "program": "dft", "known_error": "Those of linear gold(I) were 11 to 38% too small, and those of square-planar gold(III) up to 1.9 mm/s off, most of all where the measured one is near zero."}, "notes": ["Spin–orbit coupling is left out, which can move the gradients at and beside Au. In our tests it moved some heavy elements' by next to nothing, and Bi's in Bi₂Se₃ by over half.", "The line was fitted to shifts from −1.47 to +2.45 mm/s, so one outside that range may be further off."], "structure": {"cell": {"a": 6.706, "b": 4.576, "c": 10.45}, "sites": [["Sr", "2a", 0, 0, 0], ["Y", "2b", 0.5, 0, 0.1888], ["Au", "2a", 0, 0, 0.2926], ["Au", "2b", 0.5, 0, 0.8922], ["Ga", "4c", 0.199, 0, 0.7124], ["Ga", "4c", 0.3084, 0, 0.4679]], "relaxed_in": "r²SCAN", "starting_structure": "a calculated one from the Open Quantum Materials Database"}, "values": {"sites": {"Au1": {"isomer_shift_mm_per_s": null, "quadrupole_splitting_mm_per_s": -0.54, "Vzz_1e21_V_per_m2": -4.75, "asymmetry": 0.68, "Vzz_axis": "along b"}, "Au2": {"isomer_shift_mm_per_s": null, "quadrupole_splitting_mm_per_s": 1.07, "Vzz_1e21_V_per_m2": 10.0, "asymmetry": 0.14, "Vzz_axis": "along a"}}}, "ground_state": {"method": "r²SCAN", "program": "dft", "energy_above_hull_meV_per_atom": 74, "magnetic_order": "none"}, "notes_on_the_results": {"notes": ["The parameters are for atoms at rest. Velocities are for the γ ray of 77.3 keV. The splitting has the sign of eQVzz, for the ground level's tabulated quadrupole moment Q of +547 mb (Stone, IAEA, INDC(NDS)-0833, 2021). A site's number counts its element's sites in the structure's order.", "At Au1 the isomer shift comes out as +3.36 mm/s.", "At Au2 the isomer shift comes out as +3.44 mm/s.", "By Löwdin's projections in the DFT code, Au1's d orbitals hold 9.54 electrons, and dxy + dx²−y² − (dxz + dyz)/2 − dz² is −0.02, with z along the axis of Vzz; Au2's d orbitals hold 9.52 electrons, and dxy + dx²−y² − (dxz + dyz)/2 − dz² is −0.01, with z along the axis of Vzz. These counts move charge from anions to cations, so they compare only between sites with like neighbours, and to about 0.03 electron. A positive imbalance makes Vzz more positive, but uneven p orbitals, which aren't counted, often outweigh it.", "The isomer shift is against a source in Pt, from the density at the nucleus by a straight line that is fitted to the measured shifts of 12 sites. It misses those by nearly a fifth of their range, so the shift isn't given as a value."]}, "run_times": {"this_property": ["r²SCAN single point with electric field gradients (8 atoms, 2,560 k-points): 70 s on 4 vCPUs (Intel Xeon).", "r²SCAN single point with electric field gradients on a coarser k-mesh as a check (8 atoms, 1,344 k-points): 91 s on 4 vCPUs (Intel Xeon).", "r²SCAN single point (8 atoms, 576 k-points): 43 s on 4 vCPUs (AMD EPYC).", "Together these used 14 vCPU-minutes."]}}